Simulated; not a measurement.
{"material": "amorphous W₅₁B₃₆Zr₁₃", "nominal_atomic_percent": {"B": 36.0, "W": 51.0, "Zr": 13.0}, "how_its_cells_were_made": "The learned potential PET-MAD-S 1.6 cooled 6 melts of about 100 atoms (starting temperature 4500 K) at 120 K/ps, with its pressure corrected to DFT's, to 45% of their starting temperature, and then to 300 K in a few ps. VASP, in r²SCAN at one k-point, without spin, then relaxed each glass's atoms and volume at 0 K. So fast a quench leaves more disorder than a real glass has, and the composition may really crystallise or unmix.", "cell": "Number 5 of 6. One cell's values scatter about the glass's.", "atoms_in_the_cell": {"B": 36, "W": 51, "Zr": 13}, "structure": {"method": "A learned potential's quench, relaxed in r²SCAN by VASP.", "cubic_cell_side_angstrom": 11.048, "positions_angstrom": {"B": [[8.29, 4.55, 10.82], [1.55, 1.27, 9.73], [5.64, 6.94, 8.65], [6.29, 10.66, 1.6], [9.93, 2.91, 8.7], [9.15, 8.66, 10.94], [10.44, 0.18, 0.94], [9.87, 9.8, 4.04], [6.02, 3.72, 1.44], [4.46, 2.92, 1.88], [3.06, 3.87, 6.29], [1.72, 2.21, 3.77], [3.65, 7.42, 1.63], [6.74, 3.65, 10.94], [0.93, 8.18, 7.84], [8.78, 3.23, 4.09], [9.74, 0.15, 5.03], [1.96, 5.05, 6.83], [2.51, 7.75, 4.83], [1.79, 10.24, 2.25], [8.46, 5.71, 7.91], [5.39, 10.06, 3.07], [0.05, 6.05, 4.05], [4.91, 1.5, 4.73], [7.26, 0.98, 2.48], [0.87, 5.35, 1.34], [4.38, 9.44, 7.47], [0.43, 6.01, 10.83], [4.74, 7.7, 7.22], [1.15, 0.41, 6.65], [7.23, 7.74, 4.35], [7.33, 10.92, 7.54], [10.27, 10.11, 10.65], [4.26, 10.88, 4.73], [7.85, 7.42, 2.69], [6.95, 1.56, 7.62]], "W": [[10.67, 3.93, 2.88], [5.12, 7.17, 10.86], [8.36, 3.19, 1.61], [9.71, 7.52, 7.55], [4.48, 4.09, 10.92], [1.1, 6.01, 8.63], [3.13, 0.42, 8.47], [10.08, 9.27, 1.81], [6.67, 4.95, 9.17], [5.9, 1.64, 0.72], [8.29, 0.2, 0.53], [10.7, 2.22, 5.05], [7.94, 2.26, 9.69], [6.46, 8.89, 8.04], [11.02, 8.03, 10.03], [2.15, 6.2, 3.11], [4.6, 5.33, 2.28], [0.74, 8.42, 3.71], [7.2, 8.63, 0.81], [5.54, 9.06, 5.28], [10.44, 1.26, 10.08], [8.2, 9.42, 5.94], [9.54, 1.04, 2.91], [1.41, 4.26, 4.84], [0.93, 1.4, 1.77], [10.83, 9.5, 6.19], [4.19, 9.79, 1.07], [9.43, 7.5, 4.46], [2.68, 5.95, 0.08], [9.78, 4.92, 9.31], [5.29, 2.31, 9.06], [7.64, 9.75, 3.2], [3.77, 3.46, 4.08], [6.91, 5.75, 1.14], [8.81, 9.8, 8.95], [5.16, 0.35, 6.8], [3.38, 9.16, 3.47], [1.02, 6.89, 5.99], [5.58, 7.67, 2.86], [3.57, 0.95, 2.81], [0.94, 0.02, 4.19], [2.81, 1.54, 5.67], [3.35, 1.59, 11.02], [7.8, 5.28, 3.75], [2.57, 9.55, 6.2], [0.63, 10.34, 8.57], [1.58, 8.1, 1.2], [1.5, 10.45, 0.05], [2.33, 3.65, 1.96], [6.37, 2.94, 3.4], [7.9, 7.24, 9.59]], "Zr": [[4.03, 6.1, 5.31], [6.92, 6.57, 6.46], [1.17, 2.75, 7.74], [0.95, 3.6, 10.65], [5.85, 10.64, 9.92], [8.13, 3.48, 6.85], [3.09, 8.39, 9.18], [9.67, 6.31, 1.3], [9.99, 5.03, 6.02], [9.57, 0.91, 7.32], [5.31, 3.25, 6.43], [7.38, 0.98, 5.07], [3.9, 5.29, 8.37]]}}, "density": {"method": "The volume that VASP's r²SCAN gave after the learned potential's quench.", "known_error": "Against 31 measured amorphous metals it was 3% high on average, and its root-mean-square error in a change was 9%.", "g_per_cm3": 13.5}, "resistivity": {"method": "Calculated by the Kubo–Greenwood formula, in r²SCAN without spin, by our plane-wave PAW DFT code, at 500 eV on a shifted 3×3×3 mesh. The formula's delta function is broadened to a half-width of 0.1 eV at 1/e of its height. The conductivity is averaged over the axes. The structure is VASP's relaxed one, with no thermal motion, so the temperature enters only by the Fermi function. Spin–orbit coupling, localisation beyond the cell, and a real sample's impurities, voids and surfaces are left out.", "known_error": "It narrowly missed our bar on 93 measured amorphous metals with under 40% of Mn, Fe and Co. It was about 10% low on average, and the root-mean-square error of the logarithm was 26% (32% among films), against 53% for one constant. By a split made afterwards, the 71 that are based on transition metals give 21% against 28%, with 83% of clearly different pairs in the right order, where our bar is 85%. All ten that measure over 300 µΩ cm came out at 0.4 to 0.7 of that. Only one of the 93 held nitrogen, and none was a boride or phosphide of an early transition metal.", "cautions": ["Some of these results are doubtful; see the notes after them."], "at_300_k_microohm_cm": 219.0, "at_other_broadenings_microohm_cm": {"0.05 eV": 250.0, "0.2 eV": 196.0, "0.4 eV": 175.0}, "notes_on_the_results": {"cautions": ["In this cell, the program found no broadening at which the conductivity is level at 300 K.", "The ten checked alloys that were calculated at over 200 µΩ cm came out at 0.5 to 1.4 of their measured values, and mostly too low."]}}, "density_of_states": {"method": "Our sums over the same levels, in r²SCAN without spin, by our plane-wave PAW DFT code, each broadened by exp(−x²/s²) with s = 0.15 eV, and counting both spins.", "known_error": "It wasn't checked against measurements. A measured Sommerfeld coefficient is larger than the bare one, by the electrons' coupling to vibrations and spins.", "at_the_fermi_level_per_ev_and_atom": 0.4}, "run_times": ["r²SCAN ground state and Kubo–Greenwood sums in our DFT code (100 atoms): 167 s on 16 vCPUs (AMD EPYC)."]}